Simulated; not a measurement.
{"formula": "Ba4AgAuI2", "space_group": "P2/m", "property": "Bader charges", "method": {"name": "r²SCAN+rVV10, with Bader's analysis of the density", "program": "our DFT code", "known_error": "In our tests on over 100 crystals, our DFT code's and VASP's mean charges of an element differed by 0.01 e in the median, and by about 0.3 e at most, in perchlorates, where our DFT code's match a calculation with all the electrons."}, "notes": ["A Bader charge is not an oxidation state: in a salt it's usually smaller, and in an alloy it also counts how the atoms share the space.", "Our own script averages the atoms' charges, and gives any maximum of the density on a bond between two like atoms of a non-metal or metalloid to those atoms.", "Electrons between the atoms, as in an electride, count as an atom's unless the density has a maximum there.", "The values leave out spin–orbit coupling.", "The remaining notes are on the crystal's structure and ground state.", "r²SCAN+rVV10 puts Cu's and Ag's filled d levels too high, so such a compound's gap is typically 0.6 to 1.1 eV too narrow, and can close."], "values": {"mean_charges_e": {"Ba": 1.23, "Ag": -1.47, "Au": -1.67, "I": -0.88}, "mean_basin_volumes_Å3": {"Ba": 32.2, "Ag": 46.6, "Au": 47.0, "I": 54.4}}, "structure": {"cell": {"a": 8.081, "b": 4.662, "c": 9.189, "beta": 107.01}, "sites": [["Ba", "2m", 0.2675, 0, 0.7891], ["Ba", "2n", 0.2429, 0.5, 0.2142], ["Ag", "1a", 0, 0, 0], ["Au", "1e", 0.5, 0.5, 0], ["I", "1f", 0, 0.5, 0.5], ["I", "1g", 0.5, 0, 0.5]], "relaxed_in": "r²SCAN+rVV10", "starting_structure": "a calculated one from the Alexandria database"}, "ground_state": {"method": "r²SCAN+rVV10", "program": "our DFT code", "energy_above_hull_meV_per_atom": 10, "magnetic_order": "none"}, "run_times": {"this_property": ["Our DFT code, r²SCAN+rVV10 single point with Bader charges (8 atoms, 270 k-points): 18 s on 16 vCPUs (Intel Xeon)."]}}